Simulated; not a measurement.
{"formula": "Co2HfSn", "space_group": "Fm-3m", "property": "relaxed structure and formation energy", "method": {"name": "r²SCAN", "program": "dft", "known_error": "On magnetic metals in our tests, it missed measured formation enthalpies by 0.08 eV per atom and volumes by 2% on average."}, "notes": ["A learned potential took the relaxation's first steps, and DFT finished it. No distortion of lower symmetry was looked for, except any that an order of spins or orbitals brings, so the crystal may be unstable against one.", "The values with spin–orbit coupling rest on a further run, with no atom moved and the spins started along c. All the others leave it out.", "The hull is built from a list of measured and predicted phases of these elements, in the same method. Most of those were relaxed by a learned potential and then loosely by DFT, which in a few left the potential's cell as it was.", "In our tests the cohesive energies of 22 transition metals missed by 0.4 eV per atom on average, and a compound carries its elements' errors in proportion.", "The states at the Fermi level are averaged over about 0.1 eV.", "Our list of phases has no other structure of this formula, so none was compared.", "r²SCAN puts the magnetic metals Cr, Fe and Co too low in energy beside many of their compounds, so one that has been made can seem unstable, most of all where that element is among its competing phases. In our tests, the formation energies of CoSb, Co₂P, Zr₂Co, HfCo₂, FeGe, FeSi and Cr₃Si lay about 0.1 to 0.2 eV per atom above measured ones, but those of Pt's alloys with Cr or Fe (CrPt₃, FePt, FePt₃ and Fe₃Pt) lay about as far below. r²SCAN puts grey tin, the reference for Sn, about 0.1 eV per atom too far below white tin, the metal (against the real difference in Mehl et al., arXiv:2010.07168). So a metal's formation energy can be about 0.1 eV too high for each Sn atom, as our fit to measured intermetallics also finds, with a wide scatter. That changes its energy above the hull only where elemental Sn is a competing phase.", "r²SCAN can give a metal moments that are too large, or that the real one lacks, and can choose the wrong order."], "values": {"formation_energy_eV_per_atom": -0.39, "energy_above_hull_meV_per_atom": 0, "cohesive_energy_eV_per_atom": 5.16, "band_gap_eV": 0.0, "states_at_fermi_level_per_eV_per_atom": 0.18, "unenhanced_sommerfeld_coefficient_mJ_per_K2_per_mol_of_atoms": 0.43, "density_g_per_cm3": 11.45, "volume_Å3_per_atom": 15.05, "magnetic_order": "ferromagnetic", "kind_of_order_is_decided_in_this_method": true, "net_moment_μB_per_formula_unit": 2.0, "formation_energy_with_spin_orbit_eV_per_atom": -0.39, "band_gap_with_spin_orbit_eV": 0.0, "states_at_fermi_level_with_spin_orbit_per_eV_per_atom": 0.18, "dimensions_of_bonding": 3, "is_polar": false, "nearest_neighbours_Å": {"Co–Hf": 2.69, "Co–Sn": 2.69}, "neighbours": {"Co": "4 Sn at 2.69 Å, 4 Hf at 2.69 Å and 6 Co at 3.11 Å", "Hf": "8 Co at 2.69 Å and 6 Sn at 3.11 Å", "Sn": "8 Co at 2.69 Å and 6 Hf at 3.11 Å"}, "lowest_mixture_of_other_formulas": [{"formula": "Hf2Co3Sn2", "space_group": "R3m", "share_of_atoms": 0.875, "formation_energy_eV_per_atom": -0.378, "structure_is_by_analogy": true}, {"formula": "Co", "share_of_atoms": 0.125}], "energy_above_that_mixture_meV_per_atom": -59}, "measured": ["Measured at an unlisted temperature: a = 6.218 Å (Ziebeck and Webster, Journal of Physics and Chemistry of Solids 35, 1, 1974; COD 1540771). The relaxed volume is 0.1% larger.", "The measured magnetic order is ferromagnetic, at 2 K, by magnetometry, on a polycrystal (Difalco et al., Journal of Alloys and Compounds, 2022).", "The measured net moment is 2.01 μB per formula unit, or 2.15 when corrected for impurity phases, extrapolated to 0 K, by SQUID magnetometry, on an arc-melted, annealed sample (Difalco et al., Journal of Alloys and Compounds, 2022).", "The measured Curie temperature is 432 K, by magnetometry, on a polycrystal (Difalco et al., Journal of Alloys and Compounds, 2022).", "A real order can be non-collinear, or repeat over a longer distance than any of the few arrangements that are calculated.", "A measured moment includes the orbital part, which a calculation without spin–orbit coupling leaves out.", "Measured: density 11.56 g/cm³ (AlCu2Mn type, X-ray density).", "Measured: net moment 0.502 μB/atom (or 2.15 when corrected for impurity phases, extrapolated to 0 K, by SQUID magnetometry, on an arc-melted, annealed sample).", "Measured: saturation moment per atom 0.388 μB (L2_1).", "Measured: saturation moment per atom 0.393 μB (Heusler).", "Measured: volume 15.03 Å³/atom (diffraction)."], "structure": {"cell": {"a": 6.221}, "sites": [["Co", "8c", 0.25, 0.25, 0.25], ["Hf", "4a", 0, 0, 0], ["Sn", "4b", 0.5, 0.5, 0.5]], "relaxed_in": "r²SCAN", "before_relaxation": {"source": "a measured one from the Crystallography Open Database", "space_group": "Fm-3m", "cell": {"a": 6.218}, "sites": [["Co", "8c", 0.25, 0.25, 0.25], ["Hf", "4a", 0, 0, 0], ["Sn", "4b", 0.5, 0.5, 0.5]]}}, "notes_on_the_results": {"notes": ["The formation energy is relative to ferromagnetic fcc Co (lower in r²SCAN than its usual form), hcp Hf and grey Sn.", "The relaxed crystal is itself among the listed phases, one from the Materials Project, and the Materials Project or the COD lists a sample in its space group.", "Its electrons could fill whole bands, but these overlap the next by at least 1.19 eV."]}, "run_times": {"relaxation_and_ground_state": ["r²SCAN single point, 10 runs: from 3 s (4 atoms, 9×9×9 k-mesh, light settings) to 73 s (8 atoms, 720 k-points, spin-polarised) on 4 vCPUs, summing to 4.0 min.", "r²SCAN single point, 2 runs (16 atoms, spin-polarised): 24 s (256 k-points, light settings) and 37 s (384 k-points) on 16 vCPUs.", "r²SCAN relaxation (4 atoms, 9×9×9 k-mesh, spin-polarised, 4 steps): 45 s on 4 vCPUs (Intel Xeon).", "r²SCAN relaxation, 4 runs (spin-polarised): from 17 s (8 atoms, 294 k-points, 5 steps) to 1.8 min (16 atoms, 144 k-points, 5 steps) on 16 vCPUs, summing to 3.3 min.", "r²SCAN single point with band energies, 2 runs (4 atoms, 15×15×15 k-mesh, spin-polarised): 50 s (bands at 11 k-points) and 61 s (bands at 132 k-points) on 4 vCPUs (Intel Xeon).", "r²SCAN single point with density of states (4 atoms, 13×13×13 k-mesh, spin-polarised): 44 s on 4 vCPUs (Intel Xeon).", "r²SCAN+SOC single point with density of states (4 atoms, 13×13×13 k-mesh): 1.8 min on 16 vCPUs (AMD EPYC).", "Together these used 2.1 vCPU-hours."]}}